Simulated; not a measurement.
{"formula": "GdRu2SiC", "space_group": "Cmcm", "property": "relaxed structure and formation energy", "method": {"name": "r²SCAN", "program": "dft", "known_error": "On alloys and other crystals with few anions or none in our tests, it missed measured formation enthalpies by 0.05 eV per atom and volumes by 1.5% on average. Its competing phases and elements may have used any of our builds. Put on one zero, their energies agreed within 0.13 meV per atom in nine of ten, but about one magnetic run in fifty ended in another state."}, "notes": ["A learned potential took the relaxation's first steps, and DFT finished it. No distortion of lower symmetry was looked for, except any that an order of spins or orbitals brings, so the crystal may be unstable against one.", "The hull is built from a list of measured and predicted phases of these elements, in the same method. Most of those were relaxed by a learned potential and then loosely by DFT, which in a few left the potential's cell as it was.", "In our tests the cohesive energies of 22 transition metals missed by 0.4 eV per atom on average, and a compound carries its elements' errors in proportion.", "The states at the Fermi level are averaged over about 0.1 eV.", "Our list of phases has no other structure of this formula, so none was compared.", "r²SCAN can choose the wrong magnetic order in a metal."], "structure": {"cell": {"a": 3.835, "b": 11.052, "c": 7.133}, "sites": [["Gd", "4c", 0, 0.4509, 0.25], ["Ru", "8f", 0, 0.1642, 0.0574], ["Si", "4c", 0, 0.7297, 0.25], ["C", "4a", 0, 0, 0]], "relaxed_in": "r²SCAN", "before_relaxation": {"source": "a measured one from the Crystallography Open Database", "space_group": "Cmcm", "cell": {"a": 3.83, "b": 11.069, "c": 7.157}, "sites": [["Gd", "4c", 0, 0.4519, 0.25], ["Ru", "8f", 0, 0.1649, 0.0576], ["Si", "4c", 0, 0.7307, 0.25], ["C", "4a", 0, 0, 0]]}}, "values": {"formation_energy_eV_per_atom": -0.661, "energy_above_hull_meV_per_atom": 0, "cohesive_energy_eV_per_atom": 6.44, "band_gap_eV": 0.0, "states_at_fermi_level_per_eV_per_atom": 0.44, "unenhanced_sommerfeld_coefficient_mJ_per_K2_per_mol_of_atoms": 1.05, "density_g_per_cm3": 8.78, "volume_Å3_per_atom": 15.12, "magnetic_order": "antiferromagnetic", "kind_of_order_is_decided_in_this_method": true, "net_moment_μB_per_formula_unit": 0.0, "dimensions_of_bonding": 3, "is_polar": false, "nearest_neighbours_Å": {"Ru–C": 1.86, "Ru–Si": 2.47, "Gd–C": 2.67}, "neighbours": {"Gd": "4 C at 2.67 Å, 3 Si (1 at 3.08 and 2 at 3.11 Å), 10 Ru (4 at 3.18, 4 at 3.33 and 2 at 3.45 Å) and 4 Gd (2 at 3.73 and 2 at 3.83 Å)", "Ru": "1 C at 1.86 Å, 3 Si (2 at 2.47 and 1 at 2.49 Å), 3 Ru (1 at 2.75 and 2 at 2.82 Å) and 5 Gd (2 at 3.18, 2 at 3.33 and 1 at 3.45 Å)", "Si": "6 Ru (4 at 2.47 and 2 at 2.49 Å) and 3 Gd (1 at 3.08 and 2 at 3.11 Å)", "C": "2 Ru at 1.86 Å (180° apart) and 4 Gd at 2.67 Å [CRu₂Gd₄ octahedron]"}, "shortest_distances_of_other_pairs_Å": {"Si–Si": 3.83}, "lowest_mixture_of_other_formulas": [{"formula": "GdRu2Si2", "space_group": "I4/mmm", "share_of_atoms": 0.5, "formation_energy_eV_per_atom": -0.942, "structure_is_from": "the Materials Project"}, {"formula": "Gd11Ru12C18", "space_group": "I-43m", "share_of_atoms": 0.373, "formation_energy_eV_per_atom": -0.326, "structure_is_by_analogy": true}, {"formula": "Ru", "share_of_atoms": 0.091}, {"formula": "C", "share_of_atoms": 0.036}], "energy_above_that_mixture_meV_per_atom": -68}, "measured": ["Measured at an unlisted temperature: a = 3.830 Å, b = 11.069 Å and c = 7.157 Å (Fickenscher et al., Chemistry of Materials, 2008; COD 4001092). The relaxed volume is 0.4% smaller. In the measured cell, the relaxed fractional coordinates put every atom within 0.02 Å of its measured place.", "Measured: volume 15.17 Å³/atom (293 K, diffraction)."], "notes_on_the_results": {"notes": ["Through its 4 C, Gd shares edges with 4 Gd, and corners with 4 Gd (Gd–C–Gd 180°). That count leaves out Ru and Si.", "The formation energy is relative to ferromagnetic hcp Gd, hcp Ru, diamond Si and graphite.", "The relaxed crystal is itself among the listed phases, and the Materials Project or the COD lists a sample in its space group."]}, "run_times": {"relaxation_and_ground_state": ["r²SCAN single point, 5 runs (10 atoms, spin-polarised): from 17 s (72 k-points) to 30 s (300 k-points, light settings) on 4 vCPUs (AMD EPYC), summing to 1.9 min.", "r²SCAN single point, 10 runs (spin-polarised): from 13 s (20 atoms, 150 k-points, light settings) to 45 s (20 atoms, 400 k-points) on 16 vCPUs (AMD EPYC), summing to 3.6 min.", "r²SCAN relaxation, 3 runs (10 atoms, spin-polarised): from 20 s (600 k-points, 4 steps) to 24 s (800 k-points, 5 steps) on 16 vCPUs (AMD EPYC), summing to 66 s.", "r²SCAN single point with band energies (20 atoms, 400 k-points, bands at 217 k-points, spin-polarised): 2.6 min on 16 vCPUs (AMD EPYC).", "Together these used 2.1 vCPU-hours."]}}